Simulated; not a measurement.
{"material": "amorphous Hf₇₂Mg₂₁Si₇ oxide", "family": "amorphous high-κ oxides", "design": {"base": "Hf", "second": "Si", "second_percent": 7, "third": "Mg", "third_percent": 21, "fourth": null, "fourth_percent": 0, "nitrogen": 0}, "nominal_atomic_percent": {"Hf": 25.81, "Mg": 7.53, "O": 64.16, "Si": 2.51}, "method": "One cell of this glass, which learned potentials quenched from the melt and DFT then relaxed. One cell's values scatter about the glass's. Springs kept the hot anions from pairing. So fast a quench leaves more disorder than a real glass has, and the composition may really crystallise or unmix. VASP then calculated the cells in r²SCAN+rVV10 at one k-point, without spin. A cell counts as relaxed if no force is over 0.15 eV/Å. A learned potential proposes how the ions follow a strain or a field, and directions in which it slides are pinned. That can leave one cell's modulus a fifth too high. The moduli are Voigt's averages, an upper bound. Neighbours are counted within 1.32 times the cation's usual distance to its three nearest anions, and their means are over the cations. The mean bond length averages each kind of bond's median. The formation energy is from the elements' crystals and molecules, whose runs had their own cutoff and k-meshes, with no correction. The electrons' responses are plain r²SCAN's. The spectrum is of independent electrons on a finer mesh, with the empty bands raised by HSE06's shift. Tauc's line is fitted where α is 30,000 to 200,000 per cm, and no gap is given where it ends well below the cells' lowest transitions. The index is at 633 nm, from ε∞ in a finite field, with that spectrum's dispersion.", "check_against_measurements": {"summary": "Against measurements on dense films and bulk glasses of oxides and oxynitrides, this method's mean error, and its root-mean-square error in a change, were: density 1% low and 5% (45 cases); Young's modulus 18% low and 21% (29 cases); index 1% high and 3% (34 cases); dielectric constant κ 3% low and 37% (76 cases); Tauc gap 13% low and 23% (31 cases, and 1 with no value). Over amorphous materials of all sorts, they were 1% high and 2% for 50 bond lengths, and 1% high and 13% for 53 coordination numbers. No formation energy or thermal conductivity was compared.", "properties": {"density": {"bar": "met", "least_change_taken_as_resolved": "12%"}, "Young's modulus": {"bar": "missed, with an error in a change of 21% (23% among films), against a bar of 11% and 64% for predicting no change", "least_change_taken_as_resolved": "26%"}, "refractive index": {"bar": "missed, with an error in a change of 4.1% among films, against a bar of 3.5% and 19% for predicting no change", "least_change_taken_as_resolved": "7%"}, "dielectric constant κ": {"bar": "missed, with an error in a change of 37% (45% among films), against a bar of 15% and 90% for predicting no change", "least_change_taken_as_resolved": "57%"}, "Tauc gap": {"bar": "missed, with an error in a change of 23%, against a bar of 9% and 39% for predicting no change", "least_change_taken_as_resolved": "26%"}, "mean bond length": {"bar": "missed, with an error in a change of 2.7% among films, against a bar of 2% and 22% for predicting no change", "least_change_taken_as_resolved": "4%"}, "mean coordination number": {"bar": "missed, with an error in a change of 13% (15% among films), against a bar of 10% and 69% for predicting no change", "least_change_taken_as_resolved": "17%"}}}, "atoms_in_the_cell": {"Hf": 25, "Mg": 7, "O": 63, "Si": 3}, "density_g_per_cm3": 7.98, "youngs_modulus_gpa": 139.562, "mean_coordination": 5.857, "mean_bond_length_angstrom": 2.062, "formation_energy_ev_per_atom": -3.532, "static_dielectric_constant": 17.468, "refractive_index": 1.985, "tauc_gap_ev": 5.606, "bulk_modulus_gpa": 114.656, "shear_modulus_gpa": 53.796, "electronic_dielectric_constant": 3.834, "hse06_gap_between_levels_at_gamma_ev": 5.307, "failures": [], "structure_from_the_learned_potential": {"cubic_cell_side_angstrom": 10.623, "positions_angstrom": {"Hf": [[6.483, 9.211, 7.706], [3.349, 8.516, 10.013], [8.229, 1.31, 5.507], [2.447, 0.875, 3.474], [0.928, 1.284, 6.486], [5.53, 7.053, 1.983], [4.663, 3.473, 1.948], [1.619, 6.221, 7.162], [0.597, 9.399, 8.599], [1.882, 6.212, 1.372], [4.614, 2.545, 4.977], [4.404, 5.355, 10.022], [0.086, 3.987, 4.366], [9.323, 8.881, 5.864], [5.94, 0.484, 10.447], [10.35, 1.121, 1.506], [7.425, 4.451, 4.108], [9.005, 6.99, 3.226], [8.504, 9.147, 0.582], [9.128, 4.434, 0.586], [9.259, 6.761, 8.591], [0.926, 8.884, 2.727], [8.961, 1.571, 9.174], [6.064, 2.456, 7.897], [3.331, 8.876, 6.528]], "Mg": [[7.23, 1.622, 2.367], [2.852, 5.625, 4.256], [9.4, 3.993, 7.392], [1.646, 3.368, 1.702], [0.948, 3.736, 9.513], [6.105, 7.575, 4.924], [2.617, 0.839, 0.35]], "O": [[4.218, 3.048, 6.872], [10.452, 8.102, 4.315], [0.65, 2.239, 3.159], [3.866, 3.974, 3.851], [7.792, 10.242, 6.529], [5.488, 8.773, 3.245], [2.258, 9.612, 4.141], [4.489, 8.835, 8.19], [8.533, 5.068, 2.366], [9.653, 0.183, 10.433], [10.292, 0.499, 7.962], [1.85, 10.144, 6.906], [9.255, 5.387, 4.688], [5.755, 4.867, 8.432], [1.002, 2.122, 0.275], [4.266, 2.88, 9.334], [5.265, 9.43, 5.649], [4.236, 10.21, 0.236], [6.227, 1.833, 5.931], [4.518, 0.699, 3.933], [3.646, 6.497, 2.577], [2.213, 7.984, 8.204], [8.836, 2.461, 1.281], [5.672, 0.551, 8.267], [2.728, 6.514, 10.154], [5.671, 1.998, 1.149], [7.287, 10.595, 1.23], [3.163, 2.042, 1.962], [7.075, 0.3, 3.993], [8.165, 2.353, 7.338], [9.766, 9.79, 2.158], [5.626, 5.053, 1.033], [8.228, 8.121, 7.567], [7.139, 9.476, 9.613], [9.649, 3.362, 9.33], [2.52, 1.821, 5.263], [1.366, 4.892, 3.005], [0.462, 4.788, 0.522], [0.053, 7.098, 2.015], [8.416, 5.897, 10.145], [6.389, 6.134, 3.604], [5.995, 7.051, 6.809], [10.436, 2.914, 6.094], [6.347, 4.535, 5.874], [8.116, 5.447, 7.436], [0.037, 7.802, 7.1], [1.49, 0.066, 1.879], [3.022, 7.074, 5.786], [1.948, 10.042, 9.779], [7.108, 2.085, 9.637], [10.046, 0.222, 5.351], [8.664, 2.798, 4.162], [2.208, 8.242, 1.253], [1.389, 5.022, 5.589], [5.029, 7.312, 10.619], [9.965, 8.29, 9.796], [1.832, 2.44, 8.08], [2.821, 4.814, 8.308], [7.982, 8.035, 4.697], [0.107, 5.352, 8.181], [7.699, 7.706, 1.756], [3.135, 4.395, 0.772], [6.135, 3.045, 3.431]], "Si": [[6.517, 5.56, 7.153], [3.234, 3.237, 8.13], [5.653, 10.126, 4.142]]}}, "structure_relaxed_by_dft": {"cubic_cell_side_angstrom": 10.601, "positions_angstrom": {"Hf": [[6.461, 9.204, 7.682], [3.338, 8.502, 9.975], [8.242, 1.328, 5.508], [2.462, 0.878, 3.474], [0.928, 1.286, 6.47], [5.527, 7.041, 1.96], [4.648, 3.471, 1.948], [1.615, 6.214, 7.153], [0.572, 9.406, 8.603], [1.874, 6.197, 1.36], [4.626, 2.557, 4.978], [4.389, 5.331, 9.992], [0.076, 3.973, 4.348], [9.295, 8.868, 5.858], [5.938, 0.487, 10.433], [10.342, 1.095, 1.508], [7.41, 4.438, 4.078], [8.978, 6.981, 3.231], [8.501, 9.116, 0.57], [9.091, 4.421, 0.564], [9.242, 6.743, 8.555], [0.945, 8.854, 2.744], [8.923, 1.555, 9.18], [6.063, 2.467, 7.879], [3.3, 8.872, 6.49]], "Mg": [[7.224, 1.623, 2.369], [2.831, 5.609, 4.247], [9.385, 3.976, 7.392], [1.634, 3.359, 1.697], [0.934, 3.72, 9.503], [6.073, 7.556, 4.907], [2.624, 0.839, 0.356]], "O": [[4.211, 3.017, 6.874], [10.432, 8.083, 4.323], [0.644, 2.225, 3.156], [3.868, 3.98, 3.842], [7.78, 10.237, 6.519], [5.479, 8.766, 3.22], [2.279, 9.593, 4.184], [4.468, 8.844, 8.158], [8.524, 5.049, 2.356], [9.688, 0.146, 10.387], [10.242, 0.513, 7.933], [1.828, 10.136, 6.92], [9.227, 5.379, 4.677], [5.747, 4.829, 8.407], [1.007, 2.108, 0.277], [4.241, 2.884, 9.347], [5.26, 9.413, 5.632], [4.235, 10.187, 0.242], [6.232, 1.83, 5.916], [4.523, 0.709, 3.924], [3.636, 6.486, 2.567], [2.196, 7.979, 8.185], [8.833, 2.435, 1.242], [5.673, 0.559, 8.26], [2.72, 6.499, 10.116], [5.655, 1.983, 1.162], [7.318, 10.591, 1.224], [3.154, 2.045, 1.961], [7.083, 0.305, 3.988], [8.142, 2.35, 7.345], [9.762, 9.75, 2.152], [5.614, 5.041, 1.026], [8.198, 8.109, 7.548], [7.141, 9.469, 9.593], [9.625, 3.343, 9.315], [2.514, 1.832, 5.258], [1.361, 4.875, 2.998], [0.444, 4.776, 0.526], [0.059, 7.079, 2.034], [8.38, 5.89, 10.108], [6.389, 6.126, 3.586], [5.969, 7.03, 6.794], [10.362, 2.886, 6.072], [6.318, 4.509, 5.847], [8.097, 5.43, 7.404], [0.028, 7.78, 7.092], [1.505, 0.053, 1.897], [3.004, 7.055, 5.77], [1.941, 10.031, 9.771], [7.077, 2.108, 9.639], [10.04, 0.22, 5.326], [8.649, 2.786, 4.114], [2.201, 8.227, 1.243], [1.375, 4.99, 5.592], [5.022, 7.3, 10.582], [9.939, 8.245, 9.784], [1.809, 2.455, 8.061], [2.841, 4.82, 8.279], [7.949, 8.029, 4.689], [0.114, 5.328, 8.173], [7.678, 7.685, 1.745], [3.115, 4.391, 0.774], [6.122, 3.031, 3.42]], "Si": [[6.495, 5.537, 7.127], [3.225, 3.233, 8.121], [5.657, 10.114, 4.128]]}}, "run_times": ["melt and quench on the learned potential PET-MAD-S 1.6 (with VASP's single points, to correct its pressure), 6 runs (98 to 101 atoms): 5,892 to 6,505 s each on 4 vCPUs (AMD EPYC).", "r²SCAN+rVV10 relaxation in VASP, 6 runs (98 to 101 atoms): 331 to 961 s each on 16 vCPUs (AMD EPYC).", "r²SCAN response to a field in VASP, 4 runs (98 to 101 atoms): 1,360 to 1,812 s each on 16 vCPUs (AMD EPYC).", "r²SCAN+rVV10 force constants in VASP, 4 runs (98 to 101 atoms): 451 to 840 s each on 16 vCPUs (AMD EPYC, Intel Xeon).", "r²SCAN+rVV10 elastic constants in VASP, 6 runs (98 to 101 atoms): 1,004 to 1,441 s each on 16 vCPUs (AMD EPYC).", "HSE06 levels in VASP, 4 runs (98 to 101 atoms): 209 to 317 s each on 16 vCPUs (AMD EPYC, Intel Xeon).", "r²SCAN optical spectrum in VASP, 4 runs (98 to 101 atoms): 598 to 924 s each on 16 vCPUs (AMD EPYC, Intel Xeon)."]}